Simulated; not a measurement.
{"material": "ZrS₃ on Sb₂Te₂Se", "family": "stacked monolayers of unlike semiconductors", "design": {"first": "Sb2Te2Se", "second": "ZrS3"}, "what": "The band offsets of one monolayer on another. The barrier for an electron is the second sheet's conduction edge less the first's, and for a hole the first's valence edge less the second's. Where a sheet's two faces are of different elements, the one named last faces the other sheet. A polar sheet's free structure may be given either way up. No sheet's stability was tested. Structures are Cartesian, in Å.", "method": "Each free sheet is relaxed in r²SCAN+rVV10 within its structure type, after a rough relaxation in PBEsol. Its band edges against the vacuum are HSE06's, with r²SCAN's shift by spin–orbit coupling. A slightly strained common cell, relaxed in r²SCAN+rVV10, adds the dipole that joining makes. It stands for a twisted or incommensurate stack, on which the spacing and binding depend. The sheets' mixing of states and screening of each other are left out, as are excitons, and an alloy is one ordered cell. All is in VASP, without spin polarisation.", "check_against_measurements": {"summary": "No barrier for electrons was scored against a measurement in this family. Five between dichalcogenides of Mo, W or Pt were missed by 0.07 eV on average (Baranowski 2017, Li 2021, Catanzaro 2023, Zhao 2024, Zhang 2025). The one that was found for another sheet, from MoS₂ into BN, is converted from two measurements for holes that disagree (Xing 2020, Huberich 2026), and the calculation is 1.3 eV under their mean. The barrier for holes failed its check, mostly through doubtful measurements that it missed by up to 2.8 eV, as from WSe₂ into SnS₂ (Zribi 2019). It was 0.4 to 0.5 eV too small into BN from three dichalcogenides (Ulstrup 2019, Sushko 2020, Magorrian 2022), and 0.4 too large from MoSe₂ into PbI₂ (Xiao 2020). From WS₂ into GaS it is 0.97 eV, against 0.58 for stoichiometric GaS and 0.92 for a sulphur-poor film (Lu 2021). The least change below is a guess from those misses. No binding energy was checked.", "properties": {"barrier for electrons": {"bar": "unchecked", "least_change_taken_as_resolved": "0.6 eV"}}, "failed": {"barrier for holes": "an error in a change of 1.12 eV, against a bar of 0.35 and 1.07 for predicting no change, mostly through three doubtful measurements among nine"}}, "caution": "Some of these results are doubtful; see the notes after them.", "first": {"name": "Sb2Te2Se", "formula": "Sb2Te2Se", "structure_type": "five planes, like Bi₂Te₃", "edges_against_the_facing_vacuum_eV": {"r2SCAN": {"valence": -5.104, "conduction": -4.239}, "HSE06": {"valence": -5.261, "conduction": -4.224}, "HSE06_with_spin_orbit_shift": {"valence": -5.204, "conduction": -4.442}}, "edges_in_this_cell's_zone": ["0.13 Å⁻¹ from Γ", "Γ"], "gap_eV": 0.762, "least_direct_gap_eV": 0.949, "vacuum_rise_from_far_to_facing_side_eV": 0.0, "before_relaxing": {"symbols": ["Te", "Sb", "Se", "Sb", "Te"], "cell": [[4.245, 0.0, 0.0], [-2.1225, 3.676278, 0.0], [0.0, 0.0, 18.845763]], "positions": [[0.0, 0.0, 7.0], [0.0, 2.450852, 8.415], [2.1225, 1.225426, 9.422881], [0.0, 0.0, 10.430763], [0.0, 2.450852, 11.845763]]}, "relaxed": {"symbols": ["Te", "Sb", "Se", "Sb", "Te"], "cell": [[4.186684, 0.0, 0.0], [-2.093342, 3.625775, 0.0], [0.0, 0.0, 21.052656]], "positions": [[0.0, 0.0, 7.0], [0.0, 2.417183, 8.733736], [2.093342, 1.208592, 10.526328], [-0.0, 0.0, 12.31892], [0.0, 2.417183, 14.052656]]}}, "second": {"name": "ZrS3", "formula": "ZrS3", "structure_type": "chains of trigonal prisms, like ZrSe₃", "edges_against_the_facing_vacuum_eV": {"r2SCAN": {"valence": -6.283, "conduction": -4.78}, "HSE06": {"valence": -6.617, "conduction": -4.6}, "HSE06_with_spin_orbit_shift": {"valence": -6.613, "conduction": -4.6}}, "edges_in_this_cell's_zone": ["0.24 Å⁻¹ from Γ", "Γ"], "gap_eV": 2.013, "least_direct_gap_eV": 2.033, "vacuum_rise_from_far_to_facing_side_eV": -0.0, "before_relaxing": {"symbols": ["Zr", "Zr", "S", "S", "S", "S", "S", "S"], "cell": [[3.676942, 0.0, 0.0], [0.0, 5.219255, 0.0], [0.0, 0.0, 19.914611]], "positions": [[2.757707, 0.743109, 11.330891], [0.919236, 3.323566, 8.58372], [0.919236, 4.903999, 12.865038], [0.919236, 0.728393, 9.471279], [2.757707, 3.338282, 10.443332], [0.919236, 1.761316, 12.914611], [2.757707, 2.305359, 7.0], [2.757707, 4.381931, 7.049573]]}, "relaxed": {"symbols": ["Zr", "Zr", "S", "S", "S", "S", "S", "S"], "cell": [[3.635424, 0.0, 0.0], [0.0, 5.155382, 0.0], [0.0, 0.0, 19.916545]], "positions": [[2.726569, 0.718008, 11.340712], [0.908857, 3.298899, 8.575833], [0.908857, 4.837023, 12.907882], [0.908857, 0.720564, 9.472277], [2.726569, 3.296344, 10.444268], [0.908857, 1.74495, 12.916545], [2.726569, 2.271957, 7.0], [2.726569, 4.335267, 7.008663]]}}, "alignment": "type II, with electrons in ZrS₃ and holes in Sb₂Te₂Se, 0.65 eV apart", "barriers_from_first_into_second_eV": {"electron": -0.116, "hole": 1.368}, "stack": {"principal_strains": [[0.0239, -0.028], [0.0305, -0.0223]], "spacing_A": 3.514, "rigid_binding_meV_per_A2": 15.63, "rise_of_second_sheet_by_the_dipole_eV": 0.042, "before_relaxing": {"symbols": ["Te", "Sb", "Se", "Sb", "Te", "Te", "Sb", "Se", "Sb", "Te", "Te", "Sb", "Se", "Sb", "Te", "Te", "Sb", "Se", "Sb", "Te", "Te", "Sb", "Se", "Sb", "Te", "Te", "Sb", "Se", "Sb", "Te", "Te", "Sb", "Se", "Sb", "Te", "Te", "Sb", "Se", "Sb", "Te", "Te", "Sb", "Se", "Sb", "Te", "Te", "Sb", "Se", "Sb", "Te", "Zr", "Zr", "S", "S", "S", "S", "S", "S", "Zr", "Zr", "S", "S", "S", "S", "S", "S", "Zr", "Zr", "S", "S", "S", "S", "S", "S", "Zr", "Zr", "S", "S", "S", "S", "S", "S", "Zr", "Zr", "S", "S", "S", "S", "S", "S", "Zr", "Zr", "S", "S", "S", "S", "S", "S", "Zr", "Zr", "S", "S", "S", "S", "S", "S", "Zr", "Zr", "S", "S", "S", "S", "S", "S"], "cell": [[11.005145, 0.0, 0.0], [-5.417825, 13.727579, 0.0], [0.0, 0.0, 30.461201]], "positions": [[7.720551, 2.745516, 7.0], [6.241899, 0.915172, 8.733736], [5.338928, 3.203102, 10.526328], [7.720551, 2.745516, 12.31892], [6.241899, 0.915172, 14.052656], [5.011639, 9.609305, 7.0], [3.532987, 7.778962, 8.733736], [2.630015, 10.066891, 10.526328], [5.011639, 9.609305, 12.31892], [3.532987, 7.778962, 14.052656], [4.435957, 5.491032, 7.0], [2.957305, 3.660688, 8.733736], [2.054334, 5.948617, 10.526328], [4.435957, 5.491032, 12.31892], [2.957305, 3.660688, 14.052656], [3.860276, 1.372758, 7.0], [-3.036201, 13.269993, 8.733736], [1.478652, 1.830344, 10.526328], [3.860276, 1.372758, 12.31892], [-3.036201, 13.269993, 14.052656], [1.727045, 12.354821, 7.0], [0.248393, 10.524478, 8.733736], [-0.654579, 12.812407, 10.526328], [1.727045, 12.354821, 12.31892], [0.248393, 10.524478, 14.052656], [1.151363, 8.236547, 7.0], [-0.327289, 6.406204, 8.733736], [-1.23026, 8.694133, 10.526328], [1.151363, 8.236547, 12.31892], [-0.327289, 6.406204, 14.052656], [0.575682, 4.118274, 7.0], [-0.902971, 2.28793, 8.733736], [-1.805942, 4.575859, 10.526328], [0.575682, 4.118274, 12.31892], [-0.902971, 2.28793, 14.052656], [0.0, 0.0, 7.0], [4.108668, 11.897236, 8.733736], [8.623522, 0.457586, 10.526328], [0.0, 0.0, 12.31892], [4.108668, 11.897236, 14.052656], [-2.133231, 10.982063, 7.0], [-3.611883, 9.15172, 8.733736], [-4.514854, 11.439649, 10.526328], [-2.133231, 10.982063, 12.31892], [-3.611883, 9.15172, 14.052656], [-2.708912, 6.86379, 7.0], [6.81758, 5.033446, 8.733736], [5.914609, 7.321375, 10.526328], [-2.708912, 6.86379, 12.31892], [6.81758, 5.033446, 14.052656], [-0.682198, 9.368724, 19.120489], [2.421277, 10.225632, 21.885368], [3.854612, 9.713674, 17.553319], [0.018598, 11.08382, 20.988924], [1.720481, 8.510535, 20.016933], [0.973195, 10.742858, 17.544656], [0.765884, 8.851498, 23.461201], [2.688625, 8.164734, 23.452538], [4.121959, 7.652776, 19.120489], [7.225435, 8.509685, 21.885368], [-2.346375, 7.997727, 17.553319], [4.822756, 9.367873, 20.988924], [6.524639, 6.794588, 20.016933], [5.777353, 9.02691, 17.544656], [5.570041, 7.135551, 23.461201], [7.492782, 6.448787, 23.452538], [8.926116, 5.936829, 19.120489], [1.024447, 6.793738, 21.885368], [2.457782, 6.281779, 17.553319], [-1.378232, 7.651926, 20.988924], [0.323651, 5.078641, 20.016933], [-0.423635, 7.310963, 17.544656], [-0.630947, 5.419604, 23.461201], [1.291795, 4.732839, 23.452538], [2.725129, 4.220882, 19.120489], [5.828605, 5.07779, 21.885368], [7.26194, 4.565832, 17.553319], [3.425926, 5.935978, 20.988924], [5.127809, 3.362693, 20.016933], [4.380523, 5.595016, 17.544656], [4.173211, 3.703656, 23.461201], [6.095952, 3.016892, 23.452538], [7.529286, 2.504934, 19.120489], [-0.372383, 3.361843, 21.885368], [1.060952, 2.849885, 17.553319], [8.230083, 4.220031, 20.988924], [9.931966, 1.646746, 20.016933], [9.18468, 3.879068, 17.544656], [8.977368, 1.987709, 23.461201], [-0.105035, 1.300945, 23.452538], [1.328299, 0.788987, 19.120489], [4.431775, 1.645895, 21.885368], [5.86511, 1.133937, 17.553319], [2.029096, 2.504083, 20.988924], [-1.686846, 13.658378, 20.016933], [2.983693, 2.163121, 17.544656], [2.776381, 0.271761, 23.461201], [-0.718702, 13.312576, 23.452538], [0.714632, 12.800619, 19.120489], [3.818107, 13.657527, 21.885368], [5.251442, 13.145569, 17.553319], [6.833253, 0.788136, 20.988924], [3.117311, 11.94243, 20.016933], [7.78785, 0.447173, 17.544656], [2.162714, 12.283393, 23.461201], [4.085455, 11.596629, 23.452538], [5.518789, 11.084671, 19.120489], [-2.38288, 11.94158, 21.885368], [-0.949545, 11.429622, 17.553319], [6.219586, 12.799768, 20.988924], [-3.083676, 10.226483, 20.016933], [-3.830962, 12.458805, 17.544656], [6.966871, 10.567446, 23.461201], [-2.115533, 9.880682, 23.452538]]}, "relaxed": {"symbols": ["Te", "Sb", "Se", "Sb", "Te", "Te", "Sb", "Se", "Sb", "Te", "Te", "Sb", "Se", "Sb", "Te", "Te", "Sb", "Se", "Sb", "Te", "Te", "Sb", "Se", "Sb", "Te", "Te", "Sb", "Se", "Sb", "Te", "Te", "Sb", "Se", "Sb", "Te", "Te", "Sb", "Se", "Sb", "Te", "Te", "Sb", "Se", "Sb", "Te", "Te", "Sb", "Se", "Sb", "Te", "Zr", "Zr", "S", "S", "S", "S", "S", "S", "Zr", "Zr", "S", "S", "S", "S", "S", "S", "Zr", "Zr", "S", "S", "S", "S", "S", "S", "Zr", "Zr", "S", "S", "S", "S", "S", "S", "Zr", "Zr", "S", "S", "S", "S", "S", "S", "Zr", "Zr", "S", "S", "S", "S", "S", "S", "Zr", "Zr", "S", "S", "S", "S", "S", "S", "Zr", "Zr", "S", "S", "S", "S", "S", "S"], "cell": [[11.005145, 0.0, 0.0], [-5.417825, 13.727579, 0.0], [0.0, 0.0, 30.483756]], "positions": [[7.745588, 2.800979, 7.000429], [6.244999, 0.931356, 8.736058], [5.341134, 3.205079, 10.53368], [7.724199, 2.731295, 12.333694], [6.216622, 0.852902, 14.056109], [5.035043, 9.663354, 7.001617], [3.539696, 7.794124, 8.739982], [2.629533, 10.057941, 10.537772], [5.007642, 9.598089, 12.354139], [3.51351, 7.725693, 14.089618], [4.459477, 5.545163, 7.000812], [2.965187, 3.67554, 8.739427], [2.051009, 5.943101, 10.53937], [4.427704, 5.48117, 12.340084], [2.933836, 3.616559, 14.084162], [3.884412, 1.428058, 7.001364], [-3.03236, 13.285042, 8.741584], [1.476017, 1.82523, 10.537442], [3.851657, 1.359766, 12.337425], [-3.052729, 13.226525, 14.081835], [1.75018, 12.40989, 7.0], [0.254131, 10.541575, 8.734037], [-0.653461, 12.81644, 10.538049], [1.728789, 12.337985, 12.328802], [0.214793, 10.459666, 14.060745], [1.174421, 8.291346, 7.000902], [-0.323273, 6.422928, 8.734755], [-1.22849, 8.697098, 10.541067], [1.149642, 8.216734, 12.337818], [-0.354388, 6.336727, 14.076244], [0.598605, 4.172571, 7.002703], [-0.898097, 2.304534, 8.734847], [9.197107, 4.578432, 10.538888], [0.571127, 4.098133, 12.346581], [10.076309, 2.222783, 14.093505], [0.022598, 0.054842, 7.002785], [4.116139, 11.911852, 8.739797], [8.622639, 0.453061, 10.541523], [5.581607, 13.714825, 12.35411], [4.081413, 11.839056, 14.094635], [-2.108844, 11.037741, 7.001581], [-3.60929, 9.169172, 8.738423], [6.484253, 11.439157, 10.530616], [-2.139797, 10.963886, 12.335671], [7.371839, 9.104883, 14.080296], [-2.683891, 6.92011, 7.000798], [6.820844, 5.049665, 8.739024], [5.912724, 7.321395, 10.533578], [8.294274, 6.849122, 12.33367], [6.788629, 4.982611, 14.066152], [-0.689405, 9.376436, 19.15174], [2.421952, 10.225396, 21.925061], [3.862446, 9.760434, 17.582205], [0.01646, 11.086275, 21.007783], [1.720513, 8.513577, 20.068611], [0.975344, 10.691923, 17.616286], [0.775742, 8.898905, 23.482259], [2.683163, 8.116002, 23.473858], [4.118223, 7.649784, 19.138256], [7.221145, 8.510952, 21.925193], [-2.329645, 8.034342, 17.579781], [4.820072, 9.364417, 20.995493], [6.523755, 6.794033, 20.069711], [5.768542, 8.97437, 17.589304], [5.571752, 7.183297, 23.482656], [7.480177, 6.403926, 23.471275], [-2.074069, 5.939053, 19.151485], [1.025424, 6.793633, 21.923766], [2.461528, 6.321499, 17.585363], [-1.38013, 7.654273, 21.007151], [0.327359, 5.078827, 20.067784], [-0.412804, 7.275244, 17.621288], [-0.620773, 5.468031, 23.481959], [1.286756, 4.685303, 23.474751], [2.729361, 4.216279, 19.137604], [5.825448, 5.079186, 21.923301], [7.259985, 4.613626, 17.64182], [3.426356, 5.933702, 20.992986], [5.130199, 3.360288, 20.070234], [4.373478, 5.549225, 17.565467], [4.175623, 3.752825, 23.482183], [6.083491, 2.972432, 23.471181], [7.542396, 2.502139, 19.152014], [-0.370523, 3.361989, 21.926189], [1.073705, 2.899361, 17.586903], [8.234294, 4.220145, 21.007251], [9.936741, 1.648106, 20.067287], [9.172525, 3.846532, 17.563842], [8.987277, 2.035794, 23.483114], [-0.109995, 1.253048, 23.475509], [1.330041, 0.785781, 19.143656], [4.428281, 1.64753, 21.924232], [5.868805, 1.194003, 17.633635], [2.029844, 2.504032, 20.995351], [-1.687781, 13.655206, 20.07051], [2.976142, 2.104291, 17.582167], [2.778502, 0.321343, 23.483129], [-0.73146, 13.26829, 23.471665], [0.715727, 12.803663, 19.150183], [3.819447, 13.65747, 21.927188], [5.27003, 13.201374, 17.583656], [6.836097, 0.787449, 21.008071], [3.118149, 11.946836, 20.068011], [7.770024, 0.399812, 17.565222], [2.172521, 12.330362, 23.483487], [4.080204, 11.547273, 23.474972], [5.511298, 11.083366, 19.144655], [-2.387497, 11.943095, 21.925829], [-0.929215, 11.480519, 17.57757], [-4.787694, 12.798437, 20.998136], [-3.087991, 10.225561, 20.06959], [-3.839228, 12.390996, 17.606943], [-4.036607, 10.615666, 23.483756], [-2.128212, 9.836125, 23.471614]]}}, "notes_on_the_results": {"warnings": ["One barrier is too near zero for this method to settle the type of alignment."]}, "run_times": ["r²SCAN+rVV10 relaxation of a free sheet in VASP, on 8×8 k-points (5 atoms): 935 s on 16 vCPUs (AMD EPYC).", "r²SCAN and HSE06 bands of a free sheet in VASP, on 12×12 k-points (5 atoms): 254 s on 16 vCPUs (AMD EPYC).", "r²SCAN bands of a free sheet with spin–orbit coupling in VASP, on 24×24 k-points (5 atoms): 372 s on 16 vCPUs (AMD EPYC).", "r²SCAN+rVV10 relaxation of a free sheet in VASP, on 9×6 k-points (8 atoms): 1,529 s on 16 vCPUs (AMD EPYC).", "r²SCAN and HSE06 bands of a free sheet in VASP, on 14×10 k-points (8 atoms): 818 s on 60 vCPUs (Intel Xeon).", "r²SCAN bands of a free sheet with spin–orbit coupling in VASP, on 14×10 k-points (8 atoms): 204 s on 60 vCPUs (Intel Xeon).", "r²SCAN+rVV10 search for the stack's spacing in VASP, on 2×2 k-points (114 atoms): 1,407 s on 60 vCPUs (AMD EPYC).", "r²SCAN+rVV10 relaxation of the stack in VASP, on 2×2 k-points, 2 runs (114 atoms): 1,319 to 10,884 s each on 60 vCPUs (AMD EPYC).", "r²SCAN+rVV10 energy and dipole of the stack in VASP, on 2×2 k-points (114 atoms): 697 s on 60 vCPUs (AMD EPYC).", "r²SCAN+rVV10 energy and dipole of the stack's lower sheet in VASP, on 2×2 k-points (50 atoms): 672 s on 60 vCPUs (Intel Xeon).", "r²SCAN+rVV10 energy and dipole of the stack's upper sheet in VASP, on 2×2 k-points (64 atoms): 1,051 s on 60 vCPUs (AMD EPYC)."]}